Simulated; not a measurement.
{"formula": "K2MgHfSe4", "space_group": "P2/m", "property": "refractive index and optical absorption", "method": {"name": "r²SCAN+rVV10 by independent particles, moved to HSE06's gap, without excitons, local fields, phonons or spin–orbit coupling", "program": "dft", "known_error": "In our tests on 54 crystals with direct gaps over 1.2 eV, it missed the refractive index measured below the gap by 3% on average, while Abbe numbers were about a quarter too high, and absorption near the edge was often only half the measured."}, "notes": ["The onsets share the error of HSE06's gap. In our tests on 150 semiconductors to which it gave 1 to 4 eV, HSE06 missed the measured gap by 0.3 eV on average, and was up to about 1 eV too narrow in ionic ones.", "The remaining notes are on the crystal's structure and ground state.", "The gap in r²SCAN+rVV10 is typically 20 to 30% too narrow, by our tests.", "With spin–orbit coupling a gap in r²SCAN+rVV10 is usually too narrow, so it needn't be nearer the real one than the gap without."], "caution": "Some of these results are doubtful; see the notes after them.", "values": {"refractive_index_at_long_wavelengths": 2.43, "electronic_permittivity": 5.93, "refractive_index_at_589_nm": 2.54, "refractive_index_at_589_nm_by_polarisation": {"along b": 2.5, "at 29° from c": 2.46, "at 12° from a": 2.73}, "birefringence_at_long_wavelengths": 0.221, "birefringence_at_589_nm": 0.276, "abbe_number": null, "onset_of_direct_absorption_at_1_per_μm_eV": 1.83, "onset_above_band_gap_eV": 0.05, "onset_of_direct_absorption_at_10_per_μm_eV": 3.12, "direct_absorption_at_589_nm_per_μm": 5.5, "efficiency_of_an_ideal_solar_cell_0.5_μm_thick_by_direct_absorption_percent": 22.1}, "structure": {"cell": {"a": 6.902, "b": 3.96, "c": 7.836, "beta": 107.08}, "sites": [["K", "1a", 0, 0, 0], ["K", "1e", 0.5, 0.5, 0], ["Mg", "1f", 0, 0.5, 0.5], ["Hf", "1g", 0.5, 0, 0.5], ["Se", "2m", 0.2397, 0, 0.6936], ["Se", "2n", 0.2752, 0.5, 0.3007]], "relaxed_in": "r²SCAN+rVV10", "starting_structure": "a calculated one from the Alexandria database"}, "ground_state": {"method": "r²SCAN+rVV10", "program": "dft", "energy_above_hull_meV_per_atom": 10, "magnetic_order": "none"}, "notes_on_the_results": {"notes": ["Every transition is moved up by 0.46 eV, which makes the least direct gap 1.79 eV, as in HSE06. That is also its band gap.", "The transition across r²SCAN+rVV10's least direct gap, at Γ, is weak: its Kane energy 2|p|²/m is 0.44 eV, as a mean over polarisations. The first transition at that point whose mean Kane energy is 1 eV or more lies 1.37 eV higher.", "Some polarisation reaches 1 per μm at 1.80 eV, and at 3.09 eV all of them do, a spread of 1.29 eV. The first polarisation lies along b and the last at 15° from c, 90° apart. In between, the strongest absorption falls back to 1.6 per μm, at 2.50 eV.", "Up to 9 eV, the mean ε₂, smoothed by 0.1 eV, has peaks of 1.0 at 2.1 eV, 7.8 at 3.4 eV and 8.1 at 6.8 eV.", "Light of 589 nm lies above the direct gap, so the index there is the real part of a complex one, which we haven't tested and which can change fast with the wavelength. The mean index rises by 0.0260 from 656 to 486 nm, for an Abbe number of 59.0, which doesn't count, since the crystal absorbs at or near those wavelengths.", "Sunlight (AM1.5G) offers 20.0 mA/cm² above the band gap of 1.79 eV, of which a film 500 nm thick on a mirror, with no reflection at its front, absorbs 16.2. With only the radiative loss of a perfect absorber with that gap, a film's efficiency would be 22.1%.", "Spin–orbit coupling, which is left out, narrows the least direct gap by 0.15 eV, and may move the onsets by as much. The absorption at 589 nm could then be much stronger.", "The remaining notes are on the crystal's structure and ground state.", "The crystal lies 10 meV per atom above another structure of this formula, one from our own calculations in space group C2/c."]}, "run_times": {"this_property": ["HSE06 single point with band energies (8 atoms, 72 k-points, bands at 6 k-points): 29 s on 16 vCPUs (Intel Xeon).", "r²SCAN+rVV10 single point with independent-particle optics (8 atoms, 80 k-points, 102 bands, k·p interpolation between the k-points): 28 s on 4 vCPUs (AMD EPYC).", "r²SCAN+rVV10 single point with independent-particle optics (8 atoms, 80 k-points, 1 k-point for the optics, 18 empty bands): 15 s on 4 vCPUs (AMD EPYC).", "Together these used 11 vCPU-minutes."]}}